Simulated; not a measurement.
{"formula": "La2Rh3ZnGa4", "space_group": "P-4m2", "property": "relaxed structure and formation energy", "method": {"name": "r²SCAN", "program": "dft", "known_error": "On alloys and other crystals with few anions or none in our tests, it missed measured formation enthalpies by 0.05 eV per atom and volumes by 1.5% on average. Its competing phases and elements may have used any of our builds. Put on one zero, their energies agreed within 0.13 meV per atom in nine of ten, but about one magnetic run in fifty ended in another state."}, "notes": ["A learned potential took the relaxation's first steps, and DFT finished it. No distortion of lower symmetry was looked for, except any that an order of spins or orbitals brings, so the crystal may be unstable against one.", "The hull is built from a list of measured and predicted phases of these elements, in the same method. Most of those were relaxed by a learned potential and then loosely by DFT, which in a few left the potential's cell as it was.", "In our tests the cohesive energies of 22 transition metals missed by 0.4 eV per atom on average, and a compound carries its elements' errors in proportion.", "The states at the Fermi level are averaged over about 0.1 eV.", "A label such as Rh1 counts that element's sites, in the structure's order.", "The formation energy is relative to double hcp La, fcc Rh, hcp Zn and α-Ga.", "Our list of phases has no other structure of this formula, so none was compared."], "structure": {"cell": {"a": 4.287, "c": 10.361}, "sites": [["La", "2g", 0, 0.5, 0.2496], ["Rh", "1a", 0, 0, 0], ["Rh", "2g", 0, 0.5, 0.6271], ["Zn", "1b", 0.5, 0.5, 0], ["Ga", "1c", 0.5, 0.5, 0.5], ["Ga", "1d", 0, 0, 0.5], ["Ga", "2g", 0, 0.5, 0.8705]], "relaxed_in": "r²SCAN", "before_relaxation": {"source": "a calculated one from the Alexandria database", "space_group": "P-4m2", "cell": {"a": 4.349, "c": 10.279}, "sites": [["La", "2g", 0, 0.5, 0.247], ["Rh", "1a", 0, 0, 0], ["Rh", "2g", 0, 0.5, 0.626], ["Zn", "1b", 0.5, 0.5, 0], ["Ga", "1c", 0.5, 0.5, 0.5], ["Ga", "1d", 0, 0, 0.5], ["Ga", "2g", 0, 0.5, 0.8699]]}}, "values": {"formation_energy_eV_per_atom": -0.755, "energy_above_hull_meV_per_atom": 67, "cohesive_energy_eV_per_atom": 4.46, "band_gap_eV": 0.0, "states_at_fermi_level_per_eV_per_atom": 0.7, "unenhanced_sommerfeld_coefficient_mJ_per_K2_per_mol_of_atoms": 1.66, "density_g_per_cm3": 8.12, "volume_Å3_per_atom": 19.05, "magnetic_order": "none", "dimensions_of_bonding": 3, "is_polar": false, "nearest_neighbours_Å": {"Rh–Ga": 2.52, "Zn–Ga": 2.53, "La–Ga": 3.28}, "neighbours": {"La": "8 Ga (4 at 3.28 and 4 at 3.37 Å), 6 Rh (4 at 3.29 and 2 at 3.36 Å) and 2 Zn at 3.36 Å", "Rh1": "4 Ga at 2.53 Å, 4 Zn at 3.03 Å and 4 La at 3.36 Å [distorted cuboctahedron]", "Rh2": "5 Ga at 2.52 Å and 4 La at 3.29 Å", "Zn": "4 Ga at 2.53 Å, 4 Rh at 3.03 Å and 4 La at 3.36 Å [distorted cuboctahedron]", "Ga1 and Ga2": "4 Rh at 2.52 Å, 4 Ga at 3.03 Å and 4 La at 3.37 Å", "Ga3": "3 Rh (1 at 2.52 and 2 at 2.53 Å), 2 Zn at 2.53 Å and 4 La at 3.28 Å"}, "lowest_mixture_of_other_formulas": [{"formula": "LaRh2Ga2", "space_group": "I4/mmm", "share_of_atoms": 0.75, "formation_energy_eV_per_atom": -0.9, "structure_is_from": "OQMD"}, {"formula": "LaZn2Ga2", "space_group": "I4/mmm", "share_of_atoms": 0.25, "formation_energy_eV_per_atom": -0.59, "structure_is_from": "Alexandria"}], "energy_above_that_mixture_meV_per_atom": 67}, "notes_on_the_results": {"notes": ["No lower state came from starting with parallel or opposed spins."]}, "run_times": {"relaxation_and_ground_state": ["The learned potential PET-MAD, first guess at the structure, which DFT may not use (10 atoms): 12 s on 4 vCPUs (AMD EPYC).", "r²SCAN single point, 9 runs (10 atoms): from 13 s (192 k-points, light settings) to 26 s (486 k-points) on 4 vCPUs (AMD EPYC), summing to 2.9 min.", "r²SCAN single point, 3 runs (20 atoms, spin-polarised, light settings): from 20 s (100 k-points) to 29 s (128 k-points) on 16 vCPUs (AMD EPYC), summing to 70 s.", "r²SCAN relaxation (10 atoms, 196 k-points, 4 steps): 28 s on 4 vCPUs (AMD EPYC).", "r²SCAN relaxation (10 atoms, 486 k-points, 5 steps): 17 s on 16 vCPUs (AMD EPYC).", "r²SCAN single point with band energies (10 atoms, 256 k-points, bands at 126 k-points): 15 s on 16 vCPUs (AMD EPYC).", "Together these used 41 vCPU-minutes."]}}